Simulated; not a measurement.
{"formula": "PtCuAgAu", "space_group": "P4mm", "property": "Mössbauer parameters", "of": {"nucleus": "197Au"}, "method": {"name": "r²SCAN", "program": "dft", "known_error": "Those of linear gold(I) were 11 to 38% too small, and those of square-planar gold(III) up to 1.9 mm/s off, most of all where the measured one is near zero."}, "notes": ["Spin–orbit coupling is left out, which can move the gradients at and beside Pt and Au. In our tests it moved some heavy elements' by next to nothing, and Bi's in Bi₂Se₃ by over half."], "values": {"sites": {"Au": {"isomer_shift_mm_per_s": null, "quadrupole_splitting_mm_per_s": 0.72, "Vzz_1e21_V_per_m2": 6.81, "asymmetry": 0, "Vzz_axis": "along c"}}}, "structure": {"cell": {"a": 2.833, "c": 7.644}, "sites": [["Pt", "1a", 0, 0, 0], ["Cu", "1b", 0.5, 0.5, 0.2173], ["Ag", "1b", 0.5, 0.5, 0.7323], ["Au", "1a", 0, 0, 0.4518]], "relaxed_in": "r²SCAN", "starting_structure": "a calculated one from the Alexandria database"}, "ground_state": {"method": "r²SCAN", "program": "dft", "energy_above_hull_meV_per_atom": 40, "magnetic_order": "none"}, "notes_on_the_results": {"notes": ["The parameters are for atoms at rest. Velocities are for the γ ray of 77.3 keV. The splitting has the sign of eQVzz, for the ground level's tabulated quadrupole moment Q of +547 mb (Stone, IAEA, INDC(NDS)-0833, 2021).", "At Au the isomer shift comes out as +0.85 mm/s.", "By Löwdin's projections in the DFT code, Au's d orbitals hold 9.77 electrons, and dxy + dx²−y² − (dxz + dyz)/2 − dz² is −0.02, with z along the axis of Vzz. These counts move charge from anions to cations, so they compare only between sites with like neighbours, and to about 0.03 electron. A positive imbalance makes Vzz more positive, but uneven p orbitals, which aren't counted, often outweigh it.", "The isomer shift is against a source in Pt, from the density at the nucleus by a straight line that is fitted to the measured shifts of 12 sites. It misses those by nearly a fifth of their range, so the shift isn't given as a value."]}, "run_times": {"this_property": ["r²SCAN single point with electric field gradients (4 atoms, 15,680 k-points): 1.7 min on 4 vCPUs (Intel Xeon).", "r²SCAN single point with electric field gradients on a coarser k-mesh as a check (4 atoms, 6,174 k-points): 67 s on 4 vCPUs (Intel Xeon).", "r²SCAN single point (4 atoms, 3,468 k-points): 45 s on 4 vCPUs (AMD EPYC).", "Together these used 14 vCPU-minutes."]}}